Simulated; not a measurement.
{"material": "amorphous SiO₂/largely crystalline HfO₂ with an oxide layer of 50% Ta and 50% Y", "family": "dipole layers between amorphous silica and largely crystalline hafnia", "design": {"dopant": "Y", "codopant": "Ta", "share": 50}, "added_cations_1e14_per_cm2": {"Ta": 3.63, "Y": 3.63}, "method": "Learned potentials made this structure. NEP89 quenched the two films, and PET-MAD relaxed them, and then, with every mass set to 25 u, melted the middle of the stack at 5000 K, held it at 3200 K for 4.5 ps, cooled it to 1400 K in 9 ps and then to 100 K, and relaxed it. r²SCAN at 500 eV (PAW, Γ point, dipole correction) then relaxed it for up to 12 steps, towards 0.12 eV/Å. Atoms tagged 0 stayed where the potentials put them, and those tagged 2 moved as one body. The undoped stacks' and crystalline oxides' values were calculated beforehand in the DFT code, with the same PAW files. A threshold shift is the vacuum step of a blank, which is the same stack with a layer of HfO₂, less this stack's.", "check_against_measurements": "This method missed its check: for six elements, differences between mean shifts were 0.32 V off, where 0.25 was allowed and predicting no change gives 0.44. That supports a large change's direction, and not its size. The other quantities are unchecked. Measured with Y alone, in other stacks: −0.14 V for 0.1 nm of its oxide, and −0.22 V for 0.7 nm (Zheng et al., IEEE Transactions on Electron Devices, 2022).", "limits": "There is no silicon channel, gate metal or fixed charge, and the layer was put at the interface by hand. The potentials have no explicit long-range electrostatics. PET-MAD's energies favour large dipoles more than r²SCAN's do, so it probably exaggerates differences between layers. The slab's free faces can set its gap. The melt's height is fixed by an assumed volume for each oxide, which the added thickness mostly repeats.", "note": "This is one small glass. Its step scatters from glass to glass by 0.6 to 1.2 V, depending on the layer, so only the mean of many is a prediction. A state's shares are as the DFT code divides it among the atoms, and another division would give other shares.", "zero_of_the_shifts": "The blank only adds HfO₂ to HfO₂, which should shift nothing, yet its vacuum step lies 0.26 ± 0.05 V from that of the stack with no layer, for an unknown cause. So the zero of these shifts is unsure by about that much, and those from the blank were mostly more negative than the measured ones. This layer's mean shift is negative from the blank and positive from the stack with no layer, so the calculation doesn't show which way it moves a threshold.", "threshold_shift_of_all_cells_V": {"mean": -0.255, "standard_error": 0.076, "cells": 125, "mean_from_the_stack_with_no_layer": 0.014}, "r2SCAN": {"vacuum_step_hafnia_less_silica_eV": -2.71, "slab_gap_eV": 2.888, "highest_filled_state_shares": {"O": 0.95, "Si": 0.05, "Hf": 0.0, "Ta": 0.0, "Y": 0.0}, "lowest_empty_state_shares": {"O": 0.39, "Si": 0.0, "Hf": 0.54, "Ta": 0.07, "Y": 0.0}, "threshold_shift_V": 1.481, "largest_force_left_eV_per_angstrom": 0.055, "dopants": {"Ta": {"effective_coordination_number": 4.73, "oxygen_bond_angstrom": 1.924, "share_of_its_oxygens_on_Si": 0.11, "share_of_its_oxygens_on_Hf": 0.67}, "Y": {"effective_coordination_number": 5.5, "oxygen_bond_angstrom": 2.268, "share_of_its_oxygens_on_Si": 0.2, "share_of_its_oxygens_on_Hf": 0.6}}, "Si_O_Si_bridges": 46, "oxygens_on_one_Si": 5, "O_O_bonds": 0}, "structure_from_the_learned_potentials": {"cell_angstrom": [10.5, 10.5, 30.0], "elements": "O Si O O Si Si O O O O O Si O Si O Si O O Si O O O O Si Si O Si O Si O Si O O O Si Si O O Si O O O Si O Si O Si Si Si O O O Si Si O O O Si O O O O O O O Si O O O O O O O O O Hf Hf O O O O O O O O Hf O O O O O O O Hf O O O O O O Hf Hf O O O O Hf O Hf Hf O O O Hf Hf O O O O Hf O O O Hf O Hf O O O Hf Hf Hf O Hf O Hf O Hf Hf Hf Hf O O Hf O Ta Y Ta O O O Ta O O O O O Ta Y O Y Y O O O O O O", "tags": "100000110010011000101101101111001010101110010001001100001110001000001010212211122222122112221212211112211111122111121221112122222222221111221111111111111111111111111111", "positions_angstrom": [[8.318, 9.493, 9.888], [5.124, 1.172, 6.483], [5.323, 3.706, 8.821], [8.865, 1.651, 6.186], [7.66, 2.62, 6.705], [10.136, 1.412, 7.156], [4.746, 3.166, 15.355], [3.559, 1.002, 10.537], [8.237, 4.099, 6.453], [4.528, 6.225, 8.827], [8.063, 7.805, 11.811], [8.641, 9.618, 8.313], [7.549, 8.554, 5.462], [3.098, 2.71, 10.879], [9.08, 3.544, 15.96], [0.167, 6.698, 8.847], [8.772, 8.165, 7.611], [3.753, 8.69, 9.288], [3.013, 10.155, 9.741], [9.89, 0.076, 8.035], [1.788, 2.65, 9.711], [4.574, 2.918, 11.905], [0.75, 8.021, 8.051], [9.54, 7.187, 11.765], [1.661, 8.42, 12.1], [2.434, 0.303, 8.347], [7.182, 8.746, 10.81], [9.38, 5.668, 12.356], [2.442, 6.822, 13.714], [3.4, 4.241, 10.228], [5.025, 7.752, 8.872], [9.002, 6.321, 5.643], [6.421, 1.862, 10.524], [10.246, 2.674, 8.185], [0.574, 1.985, 12.375], [6.013, 2.256, 9.018], [0.068, 8.274, 12.444], [3.163, 4.462, 7.424], [0.206, 2.679, 9.767], [2.248, 6.869, 12.071], [10.425, 1.502, 10.962], [3.552, 1.296, 6.103], [1.809, 5.321, 7.122], [2.041, 2.624, 12.19], [9.44, 5.14, 6.671], [1.423, 5.681, 8.675], [2.34, 0.419, 6.737], [9.063, 4.138, 11.9], [8.935, 7.883, 6.003], [7.305, 10.165, 7.589], [2.021, 9.47, 10.94], [1.085, 6.536, 14.537], [4.047, 4.688, 8.816], [1.264, 8.144, 6.502], [5.156, 1.198, 8.121], [0.493, 4.634, 6.401], [6.284, 7.789, 9.868], [6.17, 2.678, 11.908], [9.794, 3.884, 10.468], [9.471, 5.82, 8.149], [0.996, 1.225, 6.332], [10.416, 8.448, 5.598], [9.894, 3.113, 12.97], [2.024, 6.709, 6.255], [6.22, 2.295, 5.993], [6.49, 9.203, 6.541], [7.465, 2.416, 8.309], [5.609, 8.139, 7.396], [10.2, 7.089, 10.298], [2.268, 9.375, 6.215], [0.579, 1.077, 13.736], [5.518, 10.246, 5.806], [4.354, 5.141, 24.488], [10.075, 3.944, 18.496], [6.839, 10.39, 22.721], [8.314, 3.39, 24.108], [3.952, 3.189, 20.454], [5.865, 10.345, 19.01], [4.274, 5.333, 17.241], [1.589, 3.387, 22.722], [4.356, 8.639, 24.485], [6.836, 3.391, 22.725], [9.561, 3.399, 22.52], [4.357, 1.64, 24.485], [9.111, 6.201, 16.29], [5.724, 5.141, 23.015], [4.314, 10.392, 22.528], [5.261, 7.184, 18.829], [7.597, 6.306, 18.506], [1.589, 6.887, 22.724], [1.914, 1.635, 24.535], [9.609, 1.642, 24.474], [4.933, 5.154, 20.552], [0.475, 5.138, 23.007], [5.523, 8.615, 20.932], [7.168, 8.642, 24.536], [1.913, 5.135, 24.537], [5.056, 3.148, 18.787], [0.452, 8.765, 20.898], [3.88, 0.368, 14.981], [9.659, 10.31, 20.418], [0.478, 8.636, 23.005], [4.31, 6.892, 22.53], [3.074, 1.38, 20.202], [5.571, 1.713, 20.865], [0.128, 4.911, 20.763], [1.344, 8.492, 19.085], [2.296, 3.826, 19.518], [4.269, 1.524, 16.561], [0.479, 1.636, 23.004], [7.169, 1.639, 24.535], [0.367, 10.242, 18.795], [7.761, 9.237, 17.291], [6.645, 1.832, 18.999], [4.417, 10.388, 20.414], [1.914, 8.638, 24.536], [2.321, 6.568, 19.774], [6.838, 6.89, 22.726], [1.591, 10.388, 22.719], [5.726, 5.162, 18.468], [8.414, 1.398, 19.822], [0.614, 1.29, 16.431], [9.607, 5.143, 24.481], [9.37, 3.278, 20.401], [9.609, 8.639, 24.476], [8.315, 6.888, 24.109], [4.309, 3.396, 22.53], [9.562, 6.891, 22.52], [7.167, 5.14, 24.538], [3.059, 3.386, 24.114], [8.315, 10.389, 24.106], [5.726, 1.64, 23.014], [9.565, 10.391, 22.52], [3.061, 10.386, 24.111], [1.753, 8.364, 17.029], [3.217, 4.445, 15.84], [6.87, 4.429, 16.856], [0.446, 7.006, 16.309], [3.061, 6.886, 24.114], [5.727, 8.641, 23.013], [4.141, 7.126, 20.458], [0.208, 1.766, 20.781], [8.249, 8.974, 20.171], [6.917, 8.459, 18.924], [2.849, 2.818, 17.07], [1.112, 5.275, 19.05], [1.861, 10.047, 15.599], [8.416, 9.768, 15.623], [3.002, 0.28, 17.536], [10.08, 8.883, 15.496], [6.324, 1.556, 16.992], [10.467, 2.454, 15.147], [6.481, 1.826, 13.286], [3.561, 5.937, 14.391], [7.028, 9.375, 14.5], [1.36, 3.593, 15.028], [7.616, 3.756, 19.323], [8.565, 4.94, 17.493], [5.446, 10.407, 13.401], [0.072, 6.915, 18.537], [6.995, 2.798, 15.288], [1.593, 1.667, 18.488], [7.444, 3.812, 12.0], [1.524, 5.364, 17.13], [6.172, 9.656, 11.626], [3.135, 8.926, 19.965], [2.429, 8.617, 13.641], [8.623, 1.093, 15.273]]}, "structure_after_r2SCAN": {"cell_angstrom": [10.5, 10.5, 30.0], "elements": "O Si O O Si Si O O O O O Si O Si O Si O O Si O O O O Si Si O Si O Si O Si O O O Si Si O O Si O O O Si O Si O Si Si Si O O O Si Si O O O Si O O O O O O O Si O O O O O O O O O Hf Hf O O O O O O O O Hf O O O O O O O Hf O O O O O O Hf Hf O O O O Hf O Hf Hf O O O Hf Hf O O O O Hf O O O Hf O Hf O O O Hf Hf Hf O Hf O Hf O Hf Hf Hf Hf O O Hf O Ta Y Ta O O O Ta O O O O O Ta Y O Y Y O O O O O O", "tags": "100000110010011000101101101111001010101110010001001100001110001000001010212211122222122112221212211112211111122111121221112122222222221111221111111111111111111111111111", "positions_angstrom": [[8.321, 9.503, 9.891], [5.124, 1.172, 6.483], [5.323, 3.706, 8.821], [8.865, 1.651, 6.186], [7.66, 2.62, 6.705], [10.136, 1.412, 7.156], [4.656, 3.451, 15.21], [3.585, 1.0, 10.542], [8.237, 4.099, 6.453], [4.528, 6.225, 8.827], [8.031, 7.83, 11.812], [8.641, 9.618, 8.313], [7.549, 8.554, 5.462], [3.088, 2.718, 10.85], [8.984, 3.826, 15.827], [0.167, 6.698, 8.847], [8.772, 8.165, 7.611], [3.753, 8.69, 9.288], [3.022, 10.168, 9.715], [9.89, 0.076, 8.035], [1.788, 2.632, 9.696], [4.567, 2.941, 11.852], [0.75, 8.021, 8.051], [9.513, 7.235, 11.744], [1.604, 8.529, 12.004], [2.434, 0.303, 8.347], [7.167, 8.773, 10.798], [9.372, 5.713, 12.346], [2.506, 7.023, 13.598], [3.374, 4.253, 10.215], [5.025, 7.752, 8.872], [9.002, 6.321, 5.643], [6.444, 1.875, 10.52], [10.246, 2.674, 8.185], [0.568, 2.025, 12.343], [6.013, 2.256, 9.018], [0.029, 8.351, 12.396], [3.163, 4.462, 7.424], [0.205, 2.693, 9.751], [2.242, 7.008, 11.971], [10.404, 1.53, 10.949], [3.552, 1.296, 6.103], [1.809, 5.321, 7.122], [2.042, 2.646, 12.17], [9.44, 5.14, 6.671], [1.423, 5.681, 8.675], [2.34, 0.419, 6.737], [9.055, 4.2, 11.848], [8.935, 7.883, 6.003], [7.305, 10.165, 7.589], [1.929, 9.557, 10.834], [1.174, 6.725, 14.457], [4.047, 4.688, 8.816], [1.264, 8.144, 6.502], [5.156, 1.198, 8.121], [0.493, 4.634, 6.401], [6.276, 7.795, 9.875], [6.162, 2.731, 11.863], [9.8, 3.919, 10.437], [9.471, 5.82, 8.149], [0.996, 1.225, 6.332], [10.416, 8.448, 5.598], [9.883, 3.17, 12.913], [2.024, 6.709, 6.255], [6.22, 2.295, 5.993], [6.49, 9.203, 6.541], [7.465, 2.416, 8.309], [5.609, 8.139, 7.396], [10.177, 7.099, 10.288], [2.268, 9.375, 6.215], [0.566, 1.184, 13.737], [5.518, 10.246, 5.806], [4.252, 5.516, 24.267], [9.984, 4.304, 18.317], [6.737, 10.765, 22.5], [8.212, 3.766, 23.886], [3.887, 3.562, 20.238], [5.751, 10.704, 18.784], [4.15, 5.656, 17.083], [1.487, 3.762, 22.501], [4.255, 9.014, 24.264], [6.734, 3.766, 22.504], [9.459, 3.774, 22.299], [4.255, 2.015, 24.264], [9.059, 6.497, 16.074], [5.622, 5.516, 22.794], [4.212, 10.767, 22.307], [5.162, 7.546, 18.61], [7.509, 6.683, 18.27], [1.487, 7.262, 22.503], [1.812, 2.01, 24.314], [9.507, 2.018, 24.253], [4.867, 5.518, 20.349], [0.374, 5.513, 22.786], [5.429, 8.989, 20.71], [7.066, 9.017, 24.315], [1.812, 5.51, 24.316], [4.991, 3.491, 18.576], [0.343, 9.128, 20.693], [3.803, 0.631, 14.886], [9.554, 10.664, 20.199], [0.377, 9.011, 22.783], [4.208, 7.268, 22.308], [2.98, 1.769, 20.069], [5.493, 2.064, 20.654], [0.028, 5.281, 20.574], [1.256, 8.847, 18.883], [2.215, 4.187, 19.348], [4.201, 1.819, 16.431], [0.377, 2.012, 22.783], [7.068, 2.014, 24.314], [0.259, 10.577, 18.593], [7.732, 9.609, 17.16], [6.567, 2.165, 18.799], [4.294, 10.754, 20.174], [1.812, 9.014, 24.314], [2.237, 6.926, 19.578], [6.736, 7.265, 22.504], [1.49, 10.763, 22.498], [5.644, 5.523, 18.248], [8.33, 1.768, 19.62], [0.537, 1.589, 16.336], [9.505, 5.518, 24.26], [9.271, 3.643, 20.186], [9.507, 9.014, 24.255], [8.213, 7.264, 23.887], [4.207, 3.771, 22.309], [9.46, 7.266, 22.298], [7.065, 5.515, 24.317], [2.958, 3.761, 23.893], [8.213, 10.764, 23.884], [5.624, 2.015, 22.792], [9.463, 10.766, 22.298], [2.959, 10.762, 23.89], [1.691, 8.682, 16.852], [3.12, 4.721, 15.687], [6.772, 4.779, 16.642], [0.382, 7.324, 16.127], [2.959, 7.261, 23.893], [5.625, 9.016, 22.792], [4.053, 7.489, 20.236], [0.111, 2.127, 20.573], [8.126, 9.347, 19.993], [6.82, 8.807, 18.732], [2.77, 3.111, 16.92], [1.028, 5.628, 18.865], [1.781, 10.373, 15.444], [8.35, 10.053, 15.459], [2.954, 0.598, 17.481], [10.015, 9.151, 15.327], [6.271, 1.885, 16.806], [10.367, 2.72, 15.034], [6.428, 1.897, 13.248], [3.661, 6.168, 14.237], [6.928, 9.61, 14.418], [1.261, 3.855, 14.896], [7.53, 4.124, 19.113], [8.47, 5.268, 17.286], [5.296, 10.522, 13.267], [-0.01, 7.272, 18.336], [6.898, 3.098, 15.096], [1.507, 2.011, 18.354], [7.437, 3.867, 11.981], [1.44, 5.663, 16.974], [6.159, 9.709, 11.585], [3.021, 9.274, 19.811], [2.435, 8.804, 13.499], [8.557, 1.373, 15.121]]}, "run_times": ["melt and quench of 2 cells with the learned potential PET-MAD, 64 runs (168 atoms): 2,266 to 6,217 s each on 4 vCPUs (AMD EPYC, Intel Xeon).", "r²SCAN relaxation, 128 runs (168 atoms): 132 to 744 s each on 16 vCPUs (AMD EPYC, Intel Xeon).", "HSE06 single point, 4 runs (168 atoms): 416 to 631 s each on 16 vCPUs (AMD EPYC)."]}